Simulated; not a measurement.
{"formula": "CdZr4(PO4)6", "space_group": "R-3", "property": "Seebeck coefficient against doping and temperature", "of": {"carriers": "electrons"}, "method": {"name": "Boltzmann equation at a constant relaxation time, on r²SCAN's bands with spin–orbit coupling", "program": "The DFT code and BoltzTraP2 26.3.1", "known_error": "In our only tests with gaps over 1 eV in r²SCAN, on three oxides and TiCoSb, whose gaps reach 2.2 eV, it fell short of all 14 measured coefficients, typically by a third."}, "notes": ["Each mass is that of one parabolic band with as many electrons and the same conductivity or Seebeck coefficient.", "The values without an axis are for grains of all orientations side by side.", "While one sign of carrier conducts, the coefficient depends on how the relaxation time changes with energy, and not on its length. The second set of values has scattering in proportion to the density of states, which in doped crystals missed measurements by more, nearly always falling short, and sometimes had the wrong sign.", "The highest power factor is sought among the dopings of 10¹⁷ to 10²¹ per cm³ that give the coefficient the carriers' own sign, and leave the Fermi level within 0.5 eV of the gap.", "Doping only moves the Fermi level in the static crystal's bands, which is crude at 10²¹ per cm³. Phonon drag and polarons are left out, and whether the crystal can be so doped or so heated isn't calculated.", "The remaining notes are on the crystal's structure and ground state.", "The gap in r²SCAN is typically 20 to 30% too narrow, by our tests."], "caution": "Some of these results are doubtful; see the notes after them.", "values": {"net_doping_per_cm3": [1e+18, 1e+19, 1e+20, 1e+21], "seebeck_coefficient_microvolt_per_K": {"300 K": [-724, -526, -326, -105], "600 K": [-726, -528, -328, -111], "900 K": [-769, -570, -372, -179]}, "seebeck_coefficient_with_scattering_by_density_of_states_microvolt_per_K": {"300 K": [-735, -536, -336, -116], "600 K": [-764, -566, -367, -168], "900 K": [-893, -694, -498, -326]}, "seebeck_coefficient_by_axis_microvolt_per_K": {"a": {"300 K": [-725, -526, -326, -105], "600 K": [-723, -525, -324, -106], "900 K": [-749, -550, -351, -149]}, "c": {"300 K": [-724, -525, -325, -104], "600 K": [-730, -532, -332, -118], "900 K": [-792, -594, -396, -213]}}, "conductivity_over_relaxation_time_1e18_per_ohm_m_s": {"300 K": [0.00041, 0.0041, 0.041, 0.33], "600 K": [0.00023, 0.0023, 0.022, 0.18], "900 K": [0.00017, 0.0017, 0.017, 0.14]}, "conductivity_over_relaxation_time_by_axis_1e18_per_ohm_m_s": {"a": {"300 K": [0.00035, 0.0035, 0.035, 0.28], "600 K": [0.00019, 0.0019, 0.019, 0.15], "900 K": [0.00014, 0.0014, 0.014, 0.11]}, "c": {"300 K": [0.00053, 0.0053, 0.052, 0.43], "600 K": [0.00029, 0.0029, 0.029, 0.23], "900 K": [0.00024, 0.0024, 0.023, 0.21]}}, "fermi_level_above_the_conduction_band_bottom_eV": {"300 K": [-0.2, -0.14, -0.08, -0.01], "600 K": [-0.42, -0.3, -0.18, -0.04], "900 K": [-0.63, -0.45, -0.27, -0.07]}, "conductivity_mass_in_electron_masses": {"300 K": [68, 68, 70, 85], "600 K": [120, 120, 130, 160], "900 K": [160, 160, 170, 200]}, "seebeck_mass_in_electron_masses": {"300 K": [6.0, 6.0, 5.8, 3.8], "600 K": [3.0, 3.0, 2.9, 2.0], "900 K": [2.8, 2.8, 2.8, 2.7]}, "highest_power_factor_over_relaxation_time_1e10_W_per_m_K2_s": {"300 K": 0.61, "600 K": 0.34, "900 K": 0.46}, "doping_at_that_power_factor_per_cm3": {"300 K": 4e+20, "600 K": 4e+20, "900 K": 1e+21}, "seebeck_coefficient_at_that_power_factor_microvolt_per_K": {"300 K": -207, "600 K": -206, "900 K": -182}, "gap_of_these_bands_eV": 4.65}, "structure": {"cell": {"a": 8.901, "c": 22.205}, "sites": [["Cd", "3a", 0, 0, 0], ["Zr", "6c", 0, 0, 0.1479], ["Zr", "6c", 0, 0, 0.3643], ["P", "18f", 0.0113, 0.2936, 0.7463], ["O", "18f", 0.0123, 0.1974, 0.8037], ["O", "18f", 0.0259, 0.202, 0.6909], ["O", "18f", 0.028, 0.208, 0.4133], ["O", "18f", 0.0245, 0.8379, 0.9196]], "relaxed_in": "r²SCAN", "starting_structure": "a calculated one from the Materials Project"}, "ground_state": {"method": "r²SCAN", "program": "dft", "energy_above_hull_meV_per_atom": 0, "magnetic_order": "none"}, "notes_on_the_results": {"notes": ["The electrons are so heavy that they may hop rather than move in bands, which the calculation assumes.", "The bands have a gap of 4.65 eV, against a gap of 4.65 eV without spin–orbit coupling.", "Within 0.3 eV of their bottom, the conduction bands have minima at the zone-boundary point k = (0, 0.5, 1) (one valley). Here k is in the reciprocal axes of the conventional cell. Valleys with a barrier of under 15 meV between them count as one. Where two bands cross, the interpolation can make the crossing look like a valley.", "The sums count the calculated bands' states within 1.2 eV of the band edges, with BoltzTraP2's limit on the Fermi function's argument (fd._FD_XMAX) set to 60. For the second set, our script finds the mean squared velocity at each energy in bins of 0.005 meV, on up to eight randomly shifted k-meshes.", "BoltzTraP2 interpolated the bands from 38 k-points that symmetry leaves distinct, and misses further points near the edges by about 2 meV. As a check, the sums were repeated with those further points in the interpolation, with other random shifts. That changes the given tables of Seebeck coefficients and conductivities by 1% or less, with a coefficient's size taken as at least 86 μV/K and at most 500."]}, "run_times": {"this_property": ["r²SCAN+SOC single point with band energies, 2 runs (35 atoms, 25 k-points): 45 s (bands at 18 k-points) and 64 s (bands at 52 k-points) on 16 vCPUs (Intel Xeon).", "BoltzTraP2, band interpolation and Boltzmann transport, 2 runs (35 atoms, 27 bands): 19 s (38 irreducible k-points) and 25 s (70 irreducible k-points) on 4 vCPUs (AMD EPYC).", "BoltzTraP2, band interpolation and search for valleys (35 atoms, 27 bands, 38 irreducible k-points): 2 s on 4 vCPUs (AMD EPYC).", "Together these used 32 vCPU-minutes."]}}